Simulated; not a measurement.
{"formula": "ScZrGa3", "space_group": "Cmcm", "property": "electric field gradients and quadrupole couplings", "method": {"name": "r²SCAN", "program": "dft", "known_error": "In our tests on 74 crystals, 83 quadrupole couplings of various elements lay typically 10% from the measured ones, and within 25% four times in five, though small ones can be far off."}, "notes": ["The gradients are for atoms at rest. Vzz is the tensor's principal value of largest size. A coupling is the size of eQVzz/h, for the isotope's tabulated quadrupole moment Q (Stone, IAEA, INDC(NDS)-0833, 2021). A site's number counts its element's sites in the structure's order."], "caution": "Some of these results are doubtful; see the notes after them.", "values": {"sites": {"Sc": {"Vzz_1e21_V_per_m2": -1.59, "asymmetry": 0.35, "isotope": "45Sc", "quadrupole_coupling_size_MHz": 8.44, "highest_NQR_line_MHz": 1.79}, "Zr": {"Vzz_1e21_V_per_m2": -5.2, "asymmetry": 0.38, "isotope": "91Zr", "quadrupole_coupling_size_MHz": 22.1, "highest_NQR_line_MHz": 6.46}, "Ga1": {"Vzz_1e21_V_per_m2": 3.23, "asymmetry": 0.57, "Vzz_axis": "along a", "isotope": "69Ga", "quadrupole_coupling_size_MHz": 13.4, "highest_NQR_line_MHz": 7.04}, "Ga2": {"Vzz_1e21_V_per_m2": 5.23, "asymmetry": 0.01, "Vzz_axis": "along a", "isotope": "69Ga", "quadrupole_coupling_size_MHz": 21.6, "highest_NQR_line_MHz": 10.8}, "Ga3": {"Vzz_1e21_V_per_m2": 3.73, "asymmetry": 0.01, "Vzz_axis": "along a", "isotope": "69Ga", "quadrupole_coupling_size_MHz": 15.4, "highest_NQR_line_MHz": 7.7}}}, "structure": {"cell": {"a": 3.421, "b": 25.492, "c": 4.176}, "sites": [["Sc", "4c", 0, 0.0738, 0.25], ["Zr", "4c", 0, 0.7879, 0.25], ["Ga", "4c", 0, 0.38, 0.25], ["Ga", "4c", 0, 0.4756, 0.25], ["Ga", "4c", 0, 0.6759, 0.25]], "relaxed_in": "r²SCAN", "starting_structure": "a calculated one from the Alexandria database"}, "ground_state": {"method": "r²SCAN", "program": "dft", "energy_above_hull_meV_per_atom": 46, "magnetic_order": "none"}, "notes_on_the_results": {"notes": ["By Löwdin's projections, Ga1's p orbital along the axis of Vzz holds 0.81 electrons, and the two across it 0.81 each on average; Ga2's p orbital along the axis of Vzz holds 0.80 electrons, and the two across it 0.82 each on average; Ga3's p orbital along the axis of Vzz holds 0.78 electrons, and the two across it 0.82 each on average. These counts move charge from anions to cations, so they compare only between sites with like neighbours, and to about 0.03 electron. In our tests an imbalance of under 0.2 electron followed the gradient poorly.", "At Sc and Zr, a coarser mesh of k-points may change the gradient by up to a quarter, or by 0.04 × 10²¹ V/m² where it is small."]}, "run_times": {"this_property": ["r²SCAN single point with electric field gradients, 2 runs (10 atoms): 17 s (1,280 k-points) and 31 s (2,500 k-points) on 16 vCPUs (AMD EPYC).", "r²SCAN single point (10 atoms, 540 k-points): 35 s on 4 vCPUs (AMD EPYC).", "Together these used 15 vCPU-minutes."]}}